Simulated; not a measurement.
{"formula": "LiSbAt4", "space_group": "C2/m", "property": "spin–orbit splittings at the band edges", "method": {"name": "r²SCAN with spin–orbit coupling", "program": "dft", "known_error": "In our tests on 11 semiconductors with no atom heavier than tellurium, r²SCAN's split-off energies were typically 5% under the measured ones (in Carrier and Wei, arXiv:cond-mat/0403409), while its gaps are usually too narrow, and its spin splittings have had only one test against measurement (Sakano et al., arXiv:1205.3005)."}, "notes": ["The bands, and so the gap, were made self-consistent with spin–orbit coupling, with no atom moved.", "The crystal has an inversion, which with time reversal keeps every level twofold, so no band's spins are split.", "Coordinates of k are in the reciprocal axes of the conventional cell.", "The remaining notes are on the crystal's structure and ground state.", "Nearly all the compounds of At from which the hull is built are copies of like elements' compounds, so a missing competing phase is likelier than usual.", "Spin–orbit coupling, left out unless a result names it, is strong in At. In our r²SCAN tests it raised four astatides' formation energies by 0.2 eV per At atom, lowered KAtF₄'s by as much, and narrowed the astatides' gaps by up to 0.9 eV.", "The ground state's two gaps alone don't show whether spin–orbit coupling has inverted the bands.", "Without spin–orbit coupling, a narrow gap in r²SCAN+rVV10 of a compound of Sb, Te, Hg or Tl can be too wide as well as too narrow.", "With spin–orbit coupling a gap in r²SCAN+rVV10 is usually too narrow, unless the bands are inverted, so it needn't be nearer the real one than the gap without."], "caution": "Some of these results are doubtful; see the notes after them.", "values": {"r²SCAN_gap_without_the_coupling_eV": 1.11, "r²SCAN_gap_with_the_coupling_eV": 0.4, "valence_top_at": "Γ", "conduction_bottom_at": "zone-boundary point k = (1, 0, 0)", "valence_spin_splitting_meV": 0, "valence_spin_splitting_coefficient_α_eV_Å": 0, "conduction_spin_splitting_meV": 0, "conduction_spin_splitting_coefficient_α_eV_Å": 0}, "structure": {"cell": {"a": 15.933, "b": 4.352, "c": 7.572, "beta": 117.76}, "sites": [["Li", "2a", 0, 0, 0], ["Sb", "2d", 0, 0.5, 0.5], ["At", "4i", 0.1337, 0, 0.464], ["At", "4i", 0.3763, 0, 0.0416]], "relaxed_in": "r²SCAN+rVV10", "starting_structure": "a guess, made by putting other elements into another crystal's structure, with its cell estimated from like compounds, by learned potentials and a fit to DFT's volumes"}, "ground_state": {"method": "r²SCAN+rVV10", "program": "dft", "energy_above_hull_meV_per_atom": 7, "magnetic_order": "none"}, "notes_on_the_results": {"notes": ["In so narrow a gap the coupling may have inverted the bands, which this calculation doesn't check.", "Without the coupling, neither edge is a threefold level that lies clear of the other bands, so no split-off energy is given."]}, "run_times": {"this_property": ["r²SCAN single point, 2 runs (6 atoms): 19 s (48 k-points) and 41 s (200 k-points) on 4 vCPUs (Intel Xeon).", "r²SCAN single point with band energies, 3 runs (6 atoms, 48 k-points): from 30 s (bands at 44 k-points) to 86 s (bands at 92 k-points) on 4 vCPUs (Intel Xeon), summing to 2.5 min.", "r²SCAN+SOC single point with band energies (6 atoms, 48 k-points, with a search for the band edges over many further k-points): 2.1 min on 16 vCPUs (AMD EPYC).", "Together these used 48 vCPU-minutes."]}}